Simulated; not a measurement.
{"film": "amorphous La₂Si₂O₇", "guest": "Fe", "charge": "+2", "method": "Plane-wave PAW DFT in our DFT code, at Γ, in fixed periodic cells with one added atom of the guest. Many starts were proposed by a learned potential, and r²SCAN found every structure here, with a cutoff of 330 eV, coarse grids and a held total spin. Energies are single points at those structures, with a free spin and the program's search for lower electronic states, in r²SCAN, r²SCAN+rVV10 and PBEsol at 570 eV, and in HSE06 and DD-PBE0 at 510 eV. (The cutoffs are smooth, and the program's warnings quote their upper ends, 10% higher.) Another method may prefer another site, spin or path than r²SCAN's. DD-PBE0 is PBE0 with 1/ε∞ of exact exchange, here 0.31. A full shell with a wide gap was tested for a magnetic state only in r²SCAN. There is no spin–orbit coupling, and no thermal or zero-point term. A cell's highest filled and lowest empty Kohn–Sham levels are given where they lie at the guest, shifted for its images, which can put them outside the gap.", "cells": "The film is modelled by 6 periodic cells, with no surface, which were chosen from 8 for a low energy, a wide gap and few dangling bonds. First the learned potential PET-MAD-S 1.6 quenched them from the melt at a median rate of about 70 K/ps, with springs to keep hot anions from pairing. r²SCAN, in an earlier build of our DFT code, then aged each by keeping whichever of over 100 local disturbances lowered it, and r²SCAN+rVV10 relaxed it to zero stress. This record uses 2 of them.", "check_against_measurements": "This film and charge haven't been checked. In the method's main check, which it missed, singly charged ions' barriers in SiO₂ and As₂Se₃ were about a quarter too low. Six looser comparisons were from 56% too low to 31% too high, and four disputed or doubtful measurements were missed by factors of 2 to 9.", "known_errors": "Cells' barriers scatter by a median 21% of their mean. A missed chain leaves a barrier too high, and a missed site too low. Searched twice as hard from another seed, 11 barriers under 2.8 eV moved by a mean of 7% (37% at worst). Higher ones are usually too high: 11 moved by a mean of 12% (39% at worst), mostly downwards. The RPA, at r²SCAN's structures, differed from 113 full shells' barriers by a mean of 4%, and VASP's r²SCAN from 14 barriers by 1%. In cells four times as large, 9 barriers at charge +1 moved by a mean of 1.4%, and 3 other saddles weren't found again. Real films have rarer and deeper traps, and other defects, than a few small cells do.", "film_alone": {"atoms_in_a_cell": {"La": 20, "O": 70, "Si": 20}, "density_g_per_cm3": 4.71, "r²SCAN_permittivity_at_Γ_as_a_median_of_three_cells": {"static": 13.55, "optical": 3.24}, "gap_at_Γ_eV": {"r²SCAN": 4.78, "r²SCAN+rVV10": 4.72, "PBEsol": 4.19, "HSE06": 6.01, "DD-PBE0": 7.32}}, "definitions": "A cell's barrier is the highest top on the lowest chain of hops found that takes the guest from its lowest site to a site at least 10 Å away, and counts from the lowest site. The search, in r²SCAN, pulled the guest from the low sites in many directions, ran elastic bands between some of them, converged the saddles that mattered, and relaxed to both sides of each. The other methods were run only at the first site and r²SCAN's one or two highest tops, so they can miss their own highest. It's that atom's own barrier, with no field and no other defect. The charge is the whole cell's, and the barrier has no correction for its images. The film's strain energy is that of its atoms as they stand, with the guest taken away, over the untouched film. Its lasting change compares the last site with the first, each emptied and relaxed. Two of the film's atoms count as bonded up to 0.33 Å over their covalent radii's sum, unless both are Si, Ge, B or P and they share two or more N, O or C neighbours. A bond is listed as broken or made only if their distance also changes by over 0.5 Å, and a metal's contacts with metals, Si or Ge aren't listed.", "this_charge's_mean_energy_over_the_stablest_at_mid-gap_eV": {"r²SCAN": 0.0, "HSE06": 0.0}, "methods_spread_percent_of_r²SCAN's": 10, "methods_agree_on_the_cells'_order": true, "rates": {"about": "log₁₀ of the rate a second of such a move, from each method's mean barrier, with an assumed prefactor of 10¹³ a second, no field, and the film and the charge unchanged. An error of 0.2 eV is 1.5 powers of ten at 400 °C.", "100 °C": {"r²SCAN": -25.5, "r²SCAN+rVV10": -25.5, "PBEsol": -21.6, "HSE06": -24.5, "DD-PBE0": -24.7, "r²SCAN's_slowest_and_fastest_cells": [-29.2, -21.7]}, "400 °C": {"r²SCAN": -8.3, "r²SCAN+rVV10": -8.3, "PBEsol": -6.2, "HSE06": -7.8, "DD-PBE0": -7.9, "r²SCAN's_slowest_and_fastest_cells": [-10.4, -6.2]}}, "by_cell": {"cell 1": {"search": "8 paths that a learned potential proposed, 573 pulls (18 of them drawing together atoms of the film that had lost a bond) and 17 bands met 244 sites and 55 converged saddles, in 25,190 force calls, of which the last 8,034 gained little or nothing. It had gone on from a lower site that was found after it first ended.", "r²SCAN": {"lowest_site": {"film's_bonds_changed": {"broken": {"La–O": 42, "Si–O": 2}, "made": {"La–O": 41, "Si–O": 2}}, "neighbours_Å": "O 1.85, O 2.02, O 2.03, O 2.17", "guest's_Bader_charge_e": 1.36, "cell's_moment_μB": 4.0, "guest's_Hirshfeld_moment_μB": 3.56, "highest_filled_level": {"over_the_film's_valence_edge_eV": 2.03, "share_on_the_guest": 0.87}, "lowest_empty_level": {"over_the_film's_valence_edge_eV": 4.01, "share_on_the_guest": 0.8}, "film's_strain_energy_eV": 2.91, "atoms_within_3.6_Å_of_the_guest_xyz": "O 0.35 -0.10 -1.81; O -0.13 -1.10 1.69; O -1.74 0.86 0.58; O 2.10 -0.29 0.45; Si 0.02 -0.32 3.15; O 0.27 1.27 2.96; Si -3.19 0.16 0.47; Si 3.32 0.75 0.13; La 2.42 -1.40 -1.95; La 1.95 -2.37 1.72; O 1.44 -3.16 -0.74; O -3.21 -1.47 0.52; O 2.76 2.13 0.84; O -1.12 -2.96 -1.70"}, "highest_top": {"distance_from_the_lowest_site_Å": 4.7, "film's_bonds_changed_since_then": {"broken": {"La–O": 18}, "made": {"La–O": 24}}, "neighbours_Å": "O 1.90, O 1.92, O 2.11, O 2.35, La 2.74", "guest's_Bader_charge_e": 1.4, "cell's_moment_μB": 4.0, "guest's_Hirshfeld_moment_μB": 3.54, "highest_filled_level": {"over_the_film's_valence_edge_eV": 1.84, "share_on_the_guest": 0.84}, "lowest_empty_level": {"over_the_film's_valence_edge_eV": 3.3, "share_on_the_guest": 0.79}, "film's_strain_energy_eV": 4.54, "atoms_within_3.6_Å_of_the_guest_xyz": "O 0.45 0.30 1.82; O -0.72 0.87 -1.56; O 1.82 -0.53 -0.93; O -1.31 -1.92 0.38; O -2.45 0.74 0.96; La -2.35 -0.83 -1.15; Si 1.64 -0.71 2.14; O 1.03 -2.19 1.91; O 0.05 -1.67 -2.68; O 1.78 2.59 0.59; Si 3.25 -0.10 -0.28; O 3.03 -0.33 1.33; La 1.17 0.51 -3.09"}, "hops": [{"top_eV": 1.1, "top_is": "the highest point of a pull or a band, as no saddle converged", "neighbours_at_the_top_Å": "O 1.85, O 2.03, O 2.03, O 2.15", "next_site_eV": 0.07, "neighbours_there_Å": "O 1.85, O 2.02, O 2.03, O 2.15", "guest_moves_Å": 0.0, "film's_largest_move_Å": 0.6}, {"top_eV": 1.6, "neighbours_at_the_top_Å": "O 1.77, O 1.98, O 2.34", "next_site_eV": 0.12, "neighbours_there_Å": "O 1.86, O 2.08, O 2.09, O 2.10", "guest_moves_Å": 0.2, "film's_largest_move_Å": 1.3, "lesser_sites_passed": 2}, {"top_eV": 2.28, "neighbours_at_the_top_Å": "O 1.74, O 1.97, O 2.18", "next_site_eV": 0.44, "neighbours_there_Å": "O 1.88, O 2.06, O 2.17, O 2.26, O 2.47", "guest_moves_Å": 0.3, "film's_largest_move_Å": 1.9, "lesser_sites_passed": 4}, {"top_eV": 1.62, "neighbours_at_the_top_Å": "O 1.90, O 1.96, O 2.14, O 2.22", "next_site_eV": 0.99, "neighbours_there_Å": "O 1.81, O 1.85, O 2.04", "guest_moves_Å": 3.2, "film's_largest_move_Å": 2.9, "lesser_sites_passed": 2}, {"top_eV": 3.12, "neighbours_at_the_top_Å": "O 1.90, O 1.92, O 2.11, O 2.35, La 2.74", "next_site_eV": 1.25, "neighbours_there_Å": "O 1.98, O 2.02, O 2.10, O 2.12, O 2.36, O 2.37", "guest_moves_Å": 6.6, "film's_largest_move_Å": 0.6, "lesser_sites_passed": 2}, {"top_eV": 2.46, "top_is": "the highest point of a pull or a band, as no saddle converged", "neighbours_at_the_top_Å": "O 1.88, O 1.97, O 2.15, O 2.17", "next_site_eV": 1.75, "neighbours_there_Å": "O 1.98, O 2.00, O 2.02, O 2.09", "guest_moves_Å": 4.5, "film's_largest_move_Å": 1.8, "lesser_sites_passed": 4}], "film's_bonds_changed_at_the_end": {"broken": {"La–O": 17}, "made": {"La–O": 21}}, "lasting_change_in_the_film_eV": -0.31}}, "cell 2": {"search": "6 paths that a learned potential proposed, 166 pulls (3 of them drawing together atoms of the film that had lost a bond) and 6 bands met 97 sites and 27 converged saddles, in 7,865 force calls, of which the last 3,753 gained little or nothing.", "r²SCAN": {"lowest_site": {"film's_bonds_changed": {"broken": {"La–O": 7, "Si–O": 1}, "made": {"La–O": 5, "Si–O": 1}}, "neighbours_Å": "O 1.88, O 1.90, O 1.99, O 2.13", "guest's_Bader_charge_e": 1.37, "cell's_moment_μB": 4.0, "guest's_Hirshfeld_moment_μB": 3.51, "highest_filled_level": {"over_the_film's_valence_edge_eV": 1.98, "share_on_the_guest": 0.82}, "lowest_empty_level": {"over_the_film's_valence_edge_eV": 3.6, "share_on_the_guest": 0.76}, "film's_strain_energy_eV": 2.82, "atoms_within_3.6_Å_of_the_guest_xyz": "O -0.19 0.48 -1.81; O 0.52 -1.75 0.55; O 0.67 0.96 1.61; O -1.95 0.49 0.70; O -0.59 2.86 -0.59; La 1.66 2.24 -1.43; La -2.44 1.55 -1.45; Si 0.83 -2.39 2.04; Si 2.14 1.55 1.90; Si -3.01 -0.66 1.29; O 2.96 1.53 0.51; O 0.36 -2.68 -2.09; La -1.31 1.48 2.84; O -2.82 -2.02 0.43; La -1.09 -3.37 -0.39"}, "highest_top": {"distance_from_the_lowest_site_Å": 5.9, "film's_bonds_changed_since_then": {"broken": {"La–O": 12, "Si–O": 1}, "made": {"La–O": 12, "Si–O": 1}}, "neighbours_Å": "O 1.88, O 2.03, O 2.08, O 2.30", "guest's_Bader_charge_e": 1.43, "cell's_moment_μB": 4.0, "guest's_Hirshfeld_moment_μB": 3.59, "highest_filled_level": {"over_the_film's_valence_edge_eV": 0.8, "share_on_the_guest": 0.87}, "lowest_empty_level": {"over_the_film's_valence_edge_eV": 2.36, "share_on_the_guest": 0.82}, "film's_strain_energy_eV": 2.97, "atoms_within_3.6_Å_of_the_guest_xyz": "O -0.94 -1.63 -0.03; O -1.36 1.47 -0.38; O 1.60 1.26 0.43; O 1.50 0.07 -1.74; Si 2.64 0.41 -0.56; O -0.47 0.65 2.64; La -2.66 0.51 1.38; O 0.49 -1.84 2.56; Si -1.00 -2.80 -1.21; O 3.09 -1.06 -0.11; Si -1.36 3.03 0.17; Si 1.59 2.88 0.81; Si -0.51 -0.83 3.34; O 0.41 -2.86 -2.00; O 0.21 3.54 0.25; Si 1.34 0.77 -3.24"}, "hops": [{"top_eV": 2.38, "neighbours_at_the_top_Å": "O 1.86, O 1.94, O 2.02, O 2.08, O 2.46", "next_site_eV": 0.82, "neighbours_there_Å": "O 1.80, O 1.92, O 2.09, O 2.23", "guest_moves_Å": 1.1, "film's_largest_move_Å": 1.5, "lesser_sites_passed": 3}, {"top_eV": 2.51, "neighbours_at_the_top_Å": "O 1.77, O 1.80, O 1.98", "next_site_eV": 1.96, "neighbours_there_Å": "O 1.88, O 2.04, O 2.06, O 2.24, O 2.39, La 2.85", "guest_moves_Å": 4.2, "film's_largest_move_Å": 0.6, "lesser_sites_passed": 2}, {"top_eV": 2.36, "neighbours_at_the_top_Å": "O 1.90, O 1.99, O 1.99, La 2.87", "next_site_eV": 0.84, "neighbours_there_Å": "O 1.90, O 2.04, O 2.12, O 2.13, O 2.16", "guest_moves_Å": 2.6, "film's_largest_move_Å": 1.7}, {"top_eV": 2.57, "neighbours_at_the_top_Å": "O 1.88, O 2.03, O 2.08, O 2.30", "next_site_eV": 1.06, "neighbours_there_Å": "O 1.93, O 1.96, O 2.07, O 2.10", "guest_moves_Å": 4.7, "film's_largest_move_Å": 1.6, "lesser_sites_passed": 2}, {"top_eV": 1.59, "neighbours_at_the_top_Å": "O 1.98, O 2.04, O 2.08, O 2.25, O 2.51, O 2.56", "next_site_eV": 1.27, "neighbours_there_Å": "O 1.96, O 1.99, O 2.04, O 2.31, O 2.32", "guest_moves_Å": 2.3, "film's_largest_move_Å": 1.3, "lesser_sites_passed": 3}, {"top_eV": 2.38, "neighbours_at_the_top_Å": "O 1.81, O 1.82, O 2.25, La 3.09", "next_site_eV": 2.01, "neighbours_there_Å": "O 1.91, O 1.95, O 2.10, O 2.12, La 2.94", "guest_moves_Å": 3.0, "film's_largest_move_Å": 0.9}], "film's_bonds_changed_at_the_end": {"broken": {"La–O": 10, "Si–O": 1}, "made": {"La–O": 7, "Si–O": 1}}, "lasting_change_in_the_film_eV": -0.3}}}, "run_times": ["further relaxations at one charge, in r²SCAN at the searches' cutoff, in our DFT code, 2 runs (111 atoms): 166 to 174 s each on one H100.", "a stretch of the search for hops, in r²SCAN at the searches' cutoff, in our DFT code, 7 runs (111 atoms): 423 to 4,252 s each on one H100.", "searches for saddles and their ends with a learned potential, and not DFT, 6 runs (111 atoms): 268 to 545 s each on one shared H100.", "saddles from proposed paths, in r²SCAN at the searches' cutoff, in our DFT code, 3 runs (111 atoms): 103 to 327 s each on one H100.", "bands that could complete a lower chain, in r²SCAN at the searches' cutoff, in our DFT code (111 atoms): 110 s on one H100.", "relaxations of the film with the guest taken out, in r²SCAN at the searches' cutoff, in our DFT code, 3 runs (110 atoms): 388 to 421 s each on 4 vCPUs (AMD EPYC 9755).", "single points in r²SCAN, with the search for lower states, in our DFT code, 9 runs (110 to 111 atoms): 155 to 1,590 s each on 8 vCPUs (AMD EPYC 9755).", "single points in r²SCAN, then r²SCAN+rVV10, then PBEsol, with the search for lower states, in our DFT code, 5 runs (111 atoms): 409 to 703 s each on 8 vCPUs (AMD EPYC 9755).", "single points in HSE06, then DD-PBE0, with the search for lower states, in our DFT code, 5 runs (111 atoms): 44 to 66 s each on one H100."]}